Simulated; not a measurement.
{"formula": "BaGeN2", "space_group": "Cmce", "property": "band gap under pressure", "method": {"name": "r²SCAN, from cells of slightly less and more volume with the shape and atoms relaxed, at 0 K", "program": "dft", "known_error": "In our tests of r²SCAN on nine mostly stiff crystals without moments, the gap's dE/d ln V was on average 1.0 eV from the measured one and its dE/dP 7 meV per GPa, though a soft crystal's error per GPa can be many times that."}, "notes": ["The remaining notes are on the crystal's structure and ground state.", "The gap in r²SCAN is typically 20 to 30% too narrow, by our tests."], "values": {"gap_slope_with_pressure_meV_per_GPa": 50.0, "gap_slope_with_log_volume_eV": -4.66, "least_direct_gap_slope_with_log_volume_eV": -4.66, "hydrostatic_bulk_modulus_GPa": 93.3}, "structure": {"cell": {"a": 5.807, "b": 11.868, "c": 7.701}, "sites": [["Ba", "8f", 0, 0.1715, 0.0714], ["Ge", "8f", 0, 0.0554, 0.6453], ["N", "8e", 0.25, 0.3775, 0.25], ["N", "8f", 0, 0.1004, 0.4066]], "relaxed_in": "r²SCAN", "starting_structure": "a calculated one from the Open Quantum Materials Database"}, "ground_state": {"method": "r²SCAN", "program": "dft", "energy_above_hull_meV_per_atom": 0, "band_gap_eV": 2.7, "magnetic_order": "none"}, "notes_on_the_results": {"notes": ["With 2% less and more volume (steps of 0.02 in ln V), and the shape and atoms relaxed, the pressure changes by +1.95 and −1.78 GPa, which is a bulk modulus of 93.3 GPa. Each 1% of volume changes a by 0.26%, b by 0.55% and c by 0.19%.", "The r²SCAN gap changes by +93 meV when squeezed and by −94 meV when stretched, so dE/d ln V is −4.66 eV and dE/dP is 50.0 meV per GPa.", "The gap stays direct, so the least direct gap has nearly the same slope."]}, "run_times": {"this_property": ["r²SCAN relaxation in a fixed cell, 6 runs (16 atoms, 160 k-points): from 11 s (3 steps) to 28 s (5 steps) on 16 vCPUs (AMD EPYC), summing to 1.7 min.", "r²SCAN single point with band energies, 3 runs (16 atoms, 45 k-points, bands at 39 k-points): 18 s each on 4 vCPUs (AMD EPYC), summing to 54 s.", "Together these used 31 vCPU-minutes."]}}